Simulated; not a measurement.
{"formula": "Nb3Bi", "space_group": "Pm-3n", "property": "relaxed structure and formation energy", "method": {"name": "r²SCAN", "program": "dft", "known_error": "On compounds other than oxides and halides in our tests, it missed measured formation enthalpies by 0.06 eV per atom and volumes by 1.6% on average."}, "notes": ["A learned potential took the relaxation's first steps, and DFT finished it. No distortion of lower symmetry was looked for, except any that an order of spins or orbitals brings, so the crystal may be unstable against one.", "The hull is built from a list of measured and predicted phases of these elements, in the same method. Most of those were relaxed by a learned potential and then loosely by DFT, which in a few left the potential's cell as it was.", "In our tests the cohesive energies of 22 transition metals missed by 0.4 eV per atom on average, and a compound carries its elements' errors in proportion.", "Without spin–orbit coupling, which lowers free atoms of Tl, Pb, Bi and Po, the cohesive energy is too high.", "The states at the Fermi level are averaged over about 0.1 eV.", "The formation energy is relative to bcc Nb and rhombohedral Bi."], "values": {"formation_energy_eV_per_atom": -0.047, "energy_above_hull_meV_per_atom": 0, "cohesive_energy_eV_per_atom": 5.44, "band_gap_eV": 0.0, "states_at_fermi_level_per_eV_per_atom": 0.31, "unenhanced_sommerfeld_coefficient_mJ_per_K2_per_mol_of_atoms": 0.72, "density_g_per_cm3": 10.56, "volume_Å3_per_atom": 19.18, "magnetic_order": "none", "formation_energy_with_spin_orbit_eV_per_atom": -0.009, "band_gap_with_spin_orbit_eV": 0.0, "states_at_fermi_level_with_spin_orbit_per_eV_per_atom": 0.31, "dimensions_of_bonding": 3, "is_polar": false, "nearest_neighbours_Å": {"Nb–Nb": 2.68, "Nb–Bi": 2.99}, "neighbours": {"Nb": "10 Nb (2 at 2.68 and 8 at 3.28 Å) and 4 Bi at 2.99 Å", "Bi": "12 Nb at 2.99 Å [icosahedron]"}, "lowest_mixture_of_other_formulas": null, "energy_above_that_mixture_meV_per_atom": null}, "measured": ["Measured: band gap 0 eV (A15, a metal, no gap)."], "structure": {"cell": {"a": 5.354}, "sites": [["Nb", "6c", 0.25, 0, 0.5], ["Bi", "2a", 0, 0, 0]], "relaxed_in": "r²SCAN", "before_relaxation": {"source": "a calculated one from the Materials Project", "space_group": "Pm-3n", "cell": {"a": 5.376}, "sites": [["Nb", "6c", 0.25, 0, 0.5], ["Bi", "2a", 0, 0, 0]]}}, "notes_on_the_results": {"notes": ["The values with spin–orbit coupling rest on a further run, with no atom moved. All the others leave it out. In our tests on four compounds of Pb, formation energies lay 0.12 eV per atom below measured enthalpies on average without the coupling, and 0.03 below with it. The coupling's change in the states at the Fermi level is only rough, above all near a band's edge, since its tetrahedra aren't corrected for the bands' curvature.", "Learned potentials relaxed some other structures of this formula and put them higher, and DFT didn't calculate them. The nearest is in space group Cmmm, and is estimated to lie about 230 meV per atom higher.", "The relaxed crystal is itself among the listed phases, one from the Materials Project, and the Materials Project or the COD lists a sample in its space group.", "No lower state came from starting with parallel spins."]}, "run_times": {"relaxation_and_ground_state": ["r²SCAN single point, 5 runs (8 atoms): from 2 s (256 k-points, light settings) to 10 s (256 k-points, spin-polarised, light settings) on 4 vCPUs (AMD EPYC), summing to 27 s.", "r²SCAN relaxation (8 atoms, 256 k-points, 4 steps): 10 s on 4 vCPUs (AMD EPYC).", "r²SCAN single point with band energies, 2 runs (8 atoms, 500 k-points, bands at 68 k-points): 7 to 8 s each on 4 vCPUs (AMD EPYC).", "r²SCAN single point with density of states (8 atoms, 128 k-points, 1,024-point k-mesh for the density of states): 5 s on 4 vCPUs (AMD EPYC).", "r²SCAN+SOC single point with density of states (8 atoms, 128 k-points, 1,024-point k-mesh for the density of states): 35 s on 16 vCPUs (AMD EPYC).", "Together these used 13 vCPU-minutes."]}}